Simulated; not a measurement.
{"formula": "Sc2N", "space_group": "P6_3mc", "property": "relaxed structure and formation energy", "method": {"name": "r²SCAN", "program": "dft", "known_error": "On compounds other than oxides and halides in our tests, it missed measured formation enthalpies by 0.06 eV per atom and volumes by 1.6% on average. Its competing phases and elements may have used one too. Put on one zero, their energies agreed within 0.13 meV per atom in nine of ten, but about one magnetic run in fifty ended in another state."}, "notes": ["A learned potential took the relaxation's first steps, and DFT finished it. No distortion of lower symmetry was looked for, except any that an order of spins or orbitals brings, so the crystal may be unstable against one.", "The hull is built from a list of measured and predicted phases of these elements, in the same method. Most of those were relaxed by a learned potential and then loosely by DFT, which in a few left the potential's cell as it was.", "In our tests the cohesive energies of 22 transition metals missed by 0.4 eV per atom on average, and a compound carries its elements' errors in proportion.", "The states at the Fermi level are averaged over about 0.1 eV.", "A label such as Sc1 counts that element's sites, in the structure's order.", "The formation energy is relative to hcp Sc (ferromagnetic in r²SCAN, unlike the real metal; the moments lower that metal by about 40 meV per Sc atom) and N₂ molecules."], "caution": "Some of these results are doubtful; see the notes after them.", "structure": {"cell": {"a": 3.221, "c": 10.721}, "sites": [["Sc", "2a", 0, 0, 0], ["Sc", "2b", "1/3", "2/3", 0.2276], ["N", "2b", "1/3", "2/3", 0.6111]], "relaxed_in": "r²SCAN", "before_relaxation": {"source": "a calculated one from the Alexandria database", "space_group": "P6_3mc", "cell": {"a": 3.234, "c": 10.732}, "sites": [["Sc", "2a", 0, 0, 0], ["Sc", "2b", "1/3", "2/3", 0.228], ["N", "2b", "1/3", "2/3", 0.6112]]}}, "values": {"formation_energy_eV_per_atom": -1.417, "energy_above_hull_meV_per_atom": 51, "cohesive_energy_eV_per_atom": 5.7, "band_gap_eV": 0.0, "states_at_fermi_level_per_eV_per_atom": 0.36, "unenhanced_sommerfeld_coefficient_mJ_per_K2_per_mol_of_atoms": 0.85, "density_g_per_cm3": 3.58, "volume_Å3_per_atom": 16.05, "magnetic_order": "antiferromagnetic", "kind_of_order_is_decided_in_this_method": true, "net_moment_μB_per_formula_unit": 0.0, "dimensions_of_bonding": 3, "is_polar": true, "nearest_neighbours_Å": {"Sc–N": 2.21}, "neighbours": {"Sc1": "3 N at 2.21 Å and 12 Sc (3 at 3.07, 6 at 3.22 and 3 at 3.46 Å)", "Sc2": "3 N at 2.24 Å and 12 Sc (3 at 3.07, 6 at 3.22 and 3 at 3.46 Å)", "N": "6 Sc (3 at 2.21 and 3 at 2.24 Å) [NSc₆ octahedron, angles 87 to 94°]"}, "lowest_mixture_of_other_formulas": [{"formula": "Sc6N5", "space_group": "C2/m", "share_of_atoms": 0.733, "formation_energy_eV_per_atom": -2.002, "structure_is_from": "Alexandria"}, {"formula": "Sc", "share_of_atoms": 0.267}], "energy_above_that_mixture_meV_per_atom": 51}, "notes_on_the_results": {"notes": ["Through its 3 N, each Sc shares edges with 3 Sc, and corners with 9 Sc (Sc–N–Sc 92 to 179°).", "Another structure of this formula, one from OQMD in space group R-3m, lies 1 meV per atom below the crystal, which counts as a tie, and has nearly the same volume.", "DFT often gives a metal weak moments that the real one lacks, so this one's may not be real."]}, "run_times": {"relaxation_and_ground_state": ["The learned potential PET-MAD, first guess at the structure, which DFT may not use (6 atoms): 15 s on 4 vCPUs (AMD EPYC).", "r²SCAN single point, 7 runs: from 6 s (6 atoms, 576 k-points, light settings) to 38 s (12 atoms, 288 k-points, spin-polarised, light settings) on 4 vCPUs (AMD EPYC), summing to 2.4 min.", "r²SCAN single point, 2 runs (12 atoms, 288 k-points, spin-polarised, light settings): 25 to 44 s each on 16 vCPUs (AMD EPYC).", "r²SCAN relaxation, 2 runs (6 atoms, 576 k-points, spin-polarised, 5 steps): 12 to 16 s each on 16 vCPUs (AMD EPYC).", "r²SCAN single point (12 atoms, 288 k-points, spin-polarised, light settings): 48 s on 16 vCPUs (AMD EPYC).", "r²SCAN single point with band energies (6 atoms, 1,125 k-points, bands at 252 k-points, spin-polarised): 19 s on 16 vCPUs (AMD EPYC).", "Together these used 54 vCPU-minutes."]}}